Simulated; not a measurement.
{"formula": "KClO4", "space_group": "F-43m", "property": "band gap", "method": {"name": "HSE06, without phonons or spin–orbit coupling, but for the values that name the coupling", "program": "dft"}, "notes": ["The remaining notes are on the crystal's structure and ground state.", "A real form can lie above another if it is made at high pressure or temperature. DFT can also misrank two forms, as r²SCAN puts rutile above anatase, and hcp Co above bcc."], "structure": {"cell": {"a": 7.459}, "sites": [["K", "4a", 0, 0, 0], ["Cl", "4b", 0.5, 0.5, 0.5], ["O", "16e", 0.3877, 0.3877, 0.3877]], "relaxed_in": "r²SCAN", "starting_structure": "a calculated one from the Materials Project"}, "values": {"band_gap_eV": 7.14, "gap_type": "direct", "valence_top_at": "Γ", "conduction_bottom_at": "Γ", "least_direct_gap_eV": 7.14, "band_gap_with_spin_orbit_eV": 7.14}, "measured": ["Measured on KClO4 (Pnma): band gap 6.0 eV (approximate value)."], "ground_state": {"method": "r²SCAN", "program": "dft", "energy_above_hull_meV_per_atom": 86, "band_gap_eV": 6.04, "magnetic_order": "none"}, "notes_on_the_results": {"notes": ["The valence bands are as high at L, to within 0.01 eV.", "Spin–orbit coupling doesn't change the gap in r²SCAN on this structure, and so is taken not to change HSE06's.", "The remaining notes are on the crystal's structure and ground state.", "Another structure of this formula, a measured one (COD 9011079) in space group Pnma, lies 58 meV per atom below the crystal."], "on_the_method": {"known_error": "In our tests on 19 crystals other than halides to which it gave over 6 eV, HSE06 missed the measured gap, mostly an edge of absorption, by 0.65 eV on average, and was usually too narrow."}}, "run_times": {"this_property": ["HSE06 single point (6 atoms, 4×4×4 k-mesh): 7 s on 16 vCPUs (Intel Xeon).", "r²SCAN+SOC single point with band energies (6 atoms, 5×5×5 k-mesh, with a search for the band edges over many further k-points): 8 s on 16 vCPUs (Intel Xeon).", "Together these used 4.0 vCPU-minutes.", "Of these, the runs added for a study of the band edges with spin–orbit coupling (methods run: r²SCAN+SOC) used 2.1 vCPU-minutes.", "A calculation may also rest on runs that weren't added for it."]}}